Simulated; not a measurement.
{"title": "NF₃ breaking its N–F bond, on bare In₀.₅Ga₀.₅As(110)", "sort": "an etchant's dissociation", "process": "chemical etching, by neutral molecules or atoms in a vacuum, with no ions, light or solvent", "equation": "the surface + NF₃(g) → F (on 1 In) + NF₂ (on 1 As)", "notation": "A star marks an atom that is bound to the rest of the solid, a dot a dangling bond, and (g) one molecule or atom in the gas.", "surface": "bare In₀.₅Ga₀.₅As(110).", "molecules": ["NF₃, nitrogen trifluoride"], "series": [{"series": "A molecule breaks one of its bonds on a bare surface (the surface: bare In₀.₅Ga₀.₅As(110))", "what_changes": "the etchant", "here": "NF₃"}, {"series": "A molecule breaks one of its bonds on a bare surface (the etchant: NF₃)", "what_changes": "the surface and its site", "here": "bare In₀.₅Ga₀.₅As(110)"}], "method": {"slab": "The slab was cut from the bulk crystal, with 5 atomic layers and a bare, relaxed back. The lowest 2 are held. For this record DFT relaxed all but the 24 held atoms of the slab's 60 (Ga₁₅In₁₅As₃₀), in a periodic cell of 10.16 by 14.35 Å at 90° (1.46 nm²) that is 25 Å high. The cell's sides and the held atoms' places were set beforehand, with our DFT code, another plane-wave PAW code.", "dft": "Plane-wave PAW DFT in VASP 6.6.1, with a cutoff of 500 eV, a 2×2 mesh of k-points shifted from Γ by 0.5 and 0.5 of a step, Gaussian smearing of 0.01 eV and a dipole correction. Each gas is one molecule in a box, at the same cutoff. The PAW datasets are VASP's As_GW, As_d, F_GW_new, Ga_d, In_d and N_GW_new, whose projectors are applied in real space on slabs. Of an element's two, the one with the d shell as valence is for its atoms in the bonds that the search named, those that leave, those bound to N, O or F before the step, and a gas's. Structures were converged on r²SCAN+rVV10's own forces, to 0.045 eV/Å unless a doubt says otherwise, by our optimiser, in which a learned potential only chooses the next point. Each energy is then a single point from a fresh start, with its total moment held at a whole number. Where a closed shell on a slab had orbitals that polarise easily, or a narrow gap, a start with opposed moments was tried too, and a triplet if that won, if the gap was narrow or, in r²SCAN+rVV10, if one atom had filled and empty levels close together. A molecule with a small gap was tried at other total moments. Other methods began from r²SCAN+rVV10's moments, and on a slab kept an open shell's total. The lowest state is given, and that search can miss a lower one. The values in HSE06-D3(BJ), rev-vdW-DF2 and RPBE are such single points on r²SCAN+rVV10's structures, and not those methods' own minima or saddles. RPBE has no dispersion term, so can put a state that dispersion binds, as it does a large adsorbed molecule, far too high. Short launches in RPBE start each run, seed its spins, and print the charges of r²SCAN+rVV10's orbitals, which they then hold still. Their energies and forces, of which VASP can warn, aren't used. HSE06's exact exchange is on VASP's coarser grid (PRECFOCK = Fast), which by an estimate puts about 1% of such cases off by 0.02 to 0.05 eV, or over 10% of a small value.", "search": "Paths were searched with the potential PET-MAD (PET-MAD-S 1.6, learned from r²SCAN without spin), with D3(BJ) added. From 12 choices of reacting atoms it relaxed 101 poses with the bonds half made, tried to climb from 16 of them to saddles, and drove the bonds from 10 other starts, and found 13 paths, repeats included. The choices were of these sorts: with only F drawn to In; with only F drawn to Ga; with F drawn to In and N to As; with F drawn to Ga and N to As; with F drawn to In and N to Ga; with F drawn to Ga and N to In. 6 of the lowest paths were then tried in DFT. The record gives one that runs downhill from the gas if there is one, and otherwise the lowest, preferring those without side reactions. Each saddle has a negative curvature in DFT, and was followed down on both sides. A lower path, or another reaction altogether, may exist. Any barrier between the gas and the path's start wasn't searched for in DFT. Beside those counts, a second search from 40 new starts, with another learned potential, offered DFT no further path. The lowest product was also sought by a second search, from new starts.", "zero_point_terms": "They are harmonic, from the vibrations of 8 atoms at and around the reacting bonds, with all the others held. DFT's are from central differences of 0.03 Å, which soften the turning of an X–H, so that a free H₂'s or HF's reads up to about 200i cm⁻¹. "}, "known_errors": ["This sort of step hasn't been checked against measurements. Where 17 saddles from the same search were set against experiments, mostly for small molecules on silicon and metals, r²SCAN+rVV10's energy from the gas was off by 0.38 eV on average (70% of their mean size), and too low in 16. These checks, and any counts of repeated searches, are from calculations in our DFT code, another code. The quickest 26 of 28 steps that were searched afresh in both codes had the same sort of outcome, though in one a search found only a part of the path. Their r²SCAN+rVV10 barriers and other energies differed by a mean 0.018 eV (under 2%), and by at most 0.05 eV but for two reaction energies (0.13 and 0.28 eV), whose searches probably found different products. The other 2 weren't compared.", "In a random 44 steps with a whole barrier, a harder search from another seed moved that by a mean 0.04 eV (3%), and lowered no highest saddle by over 0.05 eV, but in two it found only a barrier 0.3 or 0.5 eV (5 or 48%) higher. Of eight with a partial or stray path, it lowered one by 1.05 eV (75% of those barriers' mean). Of 11 with no barrier, it gave a saddle in one. ", "Energies are electronic ones, extrapolated to no smearing, with no zero-point, thermal or entropy terms and no spin–orbit coupling. They hold for this slab and coverage, and the slab's size wasn't varied for this case.", "The usual search tries only some starts, at nearby pairs of sites, so for a dissociation it can miss a much easier route, such as an attack from another side or by a farther atom."], "doubts": ["The alloy is modelled as ordered, with alternate cube planes of In and Ga, so that the two alternate along the face's chains."], "reacting_bonds": {"mechanism_searched": "One N–F bond parts. The halves were drawn towards open atoms of the surface, but are free to end anywhere, or to part further.", "site_and_mechanism": "with only F drawn to In", "bonds_to_break": ["F62–N61"], "pairs_that_the_search_drew_together": ["In52–F62"]}, "outcome": "One saddle was found on the path. The lowest product found with no other bond of the gas parted is F (on 1 Ga) + NF₂ (on 1 As).", "values": [{"quantity": "barrier", "definition": "The energy of the saddle less that of the path's start.", "eV": {"r²SCAN+rVV10": 0.07, "HSE06-D3(BJ)": 0.32, "rev-vdW-DF2": 0.04, "RPBE": 0.17}, "agreement": "The slab's 3 methods with dispersion span 0.28 eV.", "zero_point_term_to_add_eV": {"r²SCAN+rVV10": -0.03}}, {"quantity": "saddle's energy from the gas", "definition": "The energy of the saddle less that of the reactants apart. It's negative where the saddle lies below the gas's level.", "eV": {"r²SCAN+rVV10": -0.16, "HSE06-D3(BJ)": 0.17, "rev-vdW-DF2": -0.11, "RPBE": 0.36}, "agreement": "The slab's 3 methods with dispersion disagree on the sign, and span 0.33 eV, or 206% of r²SCAN+rVV10's value. RPBE, without dispersion, has the opposite sign to r²SCAN+rVV10.", "zero_point_term_to_add_eV": {"r²SCAN+rVV10": -0.02}}, {"quantity": "reverse barrier", "definition": "The energy of the saddle less that of the path's end.", "eV": {"r²SCAN+rVV10": 1.68, "HSE06-D3(BJ)": 1.83, "rev-vdW-DF2": 1.67, "RPBE": 1.61}, "agreement": "The slab's 3 methods with dispersion span 0.16 eV, or 10% of r²SCAN+rVV10's value.", "zero_point_term_to_add_eV": {"r²SCAN+rVV10": -0.01}}, {"quantity": "largest rise", "definition": "Each method's own largest rise from one state to a later one, between the reactants and the products, among the states that it calculated. In r²SCAN+rVV10 it's from the path's start to the saddle.", "eV": {"r²SCAN+rVV10": 0.07, "HSE06-D3(BJ)": 0.32, "rev-vdW-DF2": 0.04, "RPBE": 0.36}, "agreement": "The slab's 3 methods with dispersion span 0.28 eV.", "zero_point_term_to_add_eV": {"r²SCAN+rVV10": -0.03}}, {"quantity": "adsorption energy", "definition": "The energy of the path's start less that of the reactants apart. It's negative where the gas binds, before it reacts. Only places near the reacting sites were searched.", "eV": {"r²SCAN+rVV10": -0.24, "HSE06-D3(BJ)": -0.15, "rev-vdW-DF2": -0.15, "RPBE": 0.19}, "agreement": "The slab's 3 methods with dispersion agree on the sign, and span 0.09 eV, or 38% of r²SCAN+rVV10's value. RPBE, without dispersion, has the opposite sign to r²SCAN+rVV10.", "zero_point_term_to_add_eV": {"r²SCAN+rVV10": 0.01}}, {"quantity": "reaction energy", "definition": "The energy of the path's end less that of the reactants apart. It's negative where the step releases energy. The product is the minimum in which this path ends, and may not be the lowest.", "eV": {"r²SCAN+rVV10": -1.84, "HSE06-D3(BJ)": -1.66, "rev-vdW-DF2": -1.78, "RPBE": -1.26}, "agreement": "The slab's 3 methods with dispersion agree on the sign, and span 0.18 eV, or 10% of r²SCAN+rVV10's value. RPBE, without dispersion, has the same sign as r²SCAN+rVV10.", "zero_point_term_to_add_eV": {"r²SCAN+rVV10": -0.02}}, {"quantity": "reaction energy to the lowest product found", "definition": "The energy of the same bond's splitting, to the lowest product of a separate search over sites and conformers, which a learned potential proposed and DFT relaxed. No path to that product was calculated. This case's series take this value. Its route or site: with F drawn to Ga and N to As. In it As49 is bonded to N61, Ga44, Ga55 and In52; Ga55 is bonded to F62, As58, As46 and As49; N61 is bonded to F64, F63 and As49; F62 is bonded to Ga55.", "eV": {"r²SCAN+rVV10": -2.59, "HSE06-D3(BJ)": -2.44, "rev-vdW-DF2": -2.46, "RPBE": -1.89}, "agreement": "The slab's 3 methods with dispersion agree on the sign, and span 0.15 eV, or 6% of r²SCAN+rVV10's value. RPBE, without dispersion, has the same sign as r²SCAN+rVV10."}], "rate_constants": {"about": "log₁₀ of rates in s⁻¹ over one saddle at one site, by harmonic transition-state theory. Each takes its method's energies, and r²SCAN+rVV10's quantum vibrations of the atoms that the zero-point terms cover, with those under 50 cm⁻¹ raised to that. The spread is that of the methods with dispersion. It isn't the whole error, since tunnelling, other paths, anharmonic motion and the other atoms' entropy are left out. None is given where a barrier is too low for the theory, or from a molecule that the method binds by under 3kT. They haven't been checked against measurements, and aren't rates of growth or etching.", "tables": [{"of": "From the gas over the saddle. It's for a free site and an ideal gas at 1 Torr, and holds while adsorbed molecules mostly desorb again. None is given where they would mostly fill the site.", "rates": [{"celsius": 25, "log10_per_second": {"r²SCAN+rVV10": 4.6, "HSE06-D3(BJ)": -0.9, "rev-vdW-DF2": 3.8, "RPBE": -4.2}, "spread_in_decades": 5.5}, {"celsius": 250, "log10_per_second": {"r²SCAN+rVV10": 3.8, "HSE06-D3(BJ)": 0.6, "rev-vdW-DF2": 3.3, "RPBE": -1.2}, "spread_in_decades": 3.2}, {"celsius": 600, "log10_per_second": {"r²SCAN+rVV10": 3.5, "HSE06-D3(BJ)": 1.6, "rev-vdW-DF2": 3.3, "RPBE": 0.5}, "spread_in_decades": 1.9}]}, {"of": "From the path's start over the saddle. The molecule can desorb instead, so this doesn't rank gases by how readily they react.", "rates": [{"celsius": 25, "log10_per_second": {"r²SCAN+rVV10": 11.4, "HSE06-D3(BJ)": 7.2, "rev-vdW-DF2": null, "RPBE": null}}, {"celsius": 250, "log10_per_second": {"r²SCAN+rVV10": 11.8, "HSE06-D3(BJ)": 9.4, "rev-vdW-DF2": null, "RPBE": null}}, {"celsius": 600, "log10_per_second": {"r²SCAN+rVV10": 12.0, "HSE06-D3(BJ)": null, "rev-vdW-DF2": null, "RPBE": null}}]}, {"of": "Backwards from the path's end over the saddle. ", "rates": [{"celsius": 25, "log10_per_second": {"r²SCAN+rVV10": -15.6, "HSE06-D3(BJ)": -18.1, "rev-vdW-DF2": -15.4, "RPBE": -14.5}, "spread_in_decades": 2.7}, {"celsius": 250, "log10_per_second": {"r²SCAN+rVV10": -3.3, "HSE06-D3(BJ)": -4.7, "rev-vdW-DF2": -3.2, "RPBE": -2.7}, "spread_in_decades": 1.5}, {"celsius": 600, "log10_per_second": {"r²SCAN+rVV10": 3.2, "HSE06-D3(BJ)": 2.4, "rev-vdW-DF2": 3.3, "RPBE": 3.6}, "spread_in_decades": 0.9}]}]}, "states": {"about": "All of these are r²SCAN+rVV10's, unless a key names another method. An atom's number is its place in the cell, and a bonded neighbour is any atom within about 1.3 times the sum of the covalent radii, which at a saddle can be a mere contact. Energies count from the surface before the step, with any arriving gas far away. An imaginary wavenumber is from DFT's curvature along a direction that the optimiser's model gave, so its size is roughly a lower limit. A slab's gap and edges are those of the whole thin slab at its k-points, surface states and underside included, so they aren't the material's own. Those points omit Γ, so they can overstate even the slab's gap, and serve only to compare states. Where a molecule has no bound empty level, its LUMO is a state of its box. The dipole is the whole cell's, and is positive where its positive end is on top. Bader's charges are from VASP's smooth valence density, in basins that critic2 found, and in tests lay up to 0.23 e from those of our DFT code (about 6% of Si's, and 10% of H's). ", "in_order": [{"state": "the surface before the step", "is": "a minimum", "bonded_neighbours_Å": {"In52": "As37 2.59, As60 2.60, As49 2.61"}, "bader_charges_e": {"In52": 0.72}, "gap_eV": {"r²SCAN+rVV10": 1.64, "HSE06-D3(BJ)": 1.97}, "band_edges_from_the_vacuum_eV": {"r²SCAN+rVV10": {"highest_filled": -5.39, "lowest_empty": -3.75}, "HSE06-D3(BJ)": {"highest_filled": -5.54, "lowest_empty": -3.56}}, "dipole_e_Å": 0.0}, {"state": "the arriving gas", "is": "a molecule of NF₃", "lengths_Å": {"F62–N61": 1.38}, "bonded_neighbours_Å": {"N61": "F64 1.38, F63 1.38, F62 1.38", "F62": "N61 1.38"}, "bader_charges_e": {"N61": 0.9, "F62": -0.3}, "homo_lumo_gap_eV": {"r²SCAN+rVV10": 8.01, "HSE06-D3(BJ)": 9.67}}, {"state": "the path's start", "is": "a minimum", "energy_eV": -0.24, "lengths_Å": {"F62–N61": 1.43, "In52–F62": 2.81}, "bonded_neighbours_Å": {"In52": "As37 2.60, As49 2.60, As60 2.61", "N61": "F63 1.37, F64 1.37, F62 1.43", "F62": "N61 1.43"}, "bader_charges_e": {"In52": 0.77, "N61": 0.88, "F62": -0.34, "sum over the atoms from the gas": -0.05}, "gap_eV": {"r²SCAN+rVV10": 1.64, "HSE06-D3(BJ)": 1.98}, "dipole_e_Å": 0.06}, {"state": "the saddle", "is": "a saddle", "energy_eV": -0.16, "lengths_Å": {"F62–N61": 1.62, "In52–F62": 2.39}, "imaginary_wavenumber_per_cm": 281, "bonded_neighbours_Å": {"In52": "F62 2.39, As49 2.60, As37 2.61, As60 2.62", "N61": "F63 1.35, F64 1.35, F62 1.62", "F62": "N61 1.62, In52 2.39"}, "bader_charges_e": {"In52": 0.85, "N61": 0.83, "F62": -0.43, "sum over the atoms from the gas": -0.16}, "gap_eV": {"r²SCAN+rVV10": 0.87, "HSE06-D3(BJ)": 1.41}, "dipole_e_Å": 0.08}, {"state": "the path's end", "is": "a minimum", "energy_eV": -1.84, "lengths_Å": {"F62–N61": 3.24, "In52–F62": 2.01}, "bonded_neighbours_Å": {"In52": "F62 2.01, As37 2.63, As60 2.64, As49 2.65", "N61": "F63 1.42, F64 1.42, As59 1.99", "F62": "In52 2.01"}, "bader_charges_e": {"In52": 1.09, "N61": 0.24, "F62": -0.76, "sum over the atoms from the gas": -1.23}, "gap_eV": {"r²SCAN+rVV10": 1.58, "HSE06-D3(BJ)": 1.97}, "dipole_e_Å": -0.38, "other_bonds_since_the_reactants": "As59–N61 formed"}]}, "structures": {"about": "Positions in Å of the reacting groups and the atoms that hold them, with the vacuum along +z. The minima and saddles are r²SCAN+rVV10's. The slab is periodic in its plane, so two bonded atoms may be printed a cell apart.", "the path's start": "As37 -0.83 -1.26 12.49; As49 -0.68 2.62 14.78; In52 0.30 0.27 14.26; As59 -0.60 -4.94 14.97; As60 2.77 -0.13 14.98; N61 -0.86 -2.00 16.75; F62 -0.92 -0.58 16.65; F63 -1.75 -2.24 17.75; F64 0.34 -2.17 17.39", "the saddle": "As37 -0.81 -1.24 12.51; As49 -0.68 2.63 14.79; In52 0.27 0.25 14.35; As59 -0.63 -4.97 14.94; As60 2.79 -0.12 14.97; N61 -0.58 -2.31 16.38; F62 -0.73 -0.70 16.31; F63 -1.47 -2.56 17.36; F64 0.61 -2.38 17.03", "the path's end": "As37 -0.81 -1.16 12.49; As49 -0.67 2.58 14.81; In52 0.12 0.06 14.63; As59 -0.81 -5.18 14.53; As60 2.73 -0.10 15.02; N61 -0.11 -4.28 16.16; F62 -0.93 -1.16 15.83; F63 0.27 -5.37 16.98; F64 1.16 -3.75 15.79"}, "run_times": ["search for the step's paths with the learned potential PET-MAD and D3(BJ) (64 atoms): 1,372 s on 16 vCPUs (AMD EPYC).", "starts for a second search with the learned potential PET-MAD and D3(BJ) (64 atoms): 189 s on 8 vCPUs (AMD EPYC).", "searches for saddles and their ends with a learned potential, and not DFT (64 atoms): 44 s on one shared H100.", "r²SCAN+rVV10 relaxation in VASP, with the learned potential PET-MAD choosing the steps, 8 runs (60 to 64 atoms): 928 to 2,409 s each on 32 vCPUs (AMD EPYC, Intel Xeon).", "r²SCAN+rVV10 single point in VASP, after a rough start in RPBE, 11 runs (60 to 64 atoms): 1,341 to 2,427 s each on 32 vCPUs (AMD EPYC, Intel Xeon).", "r²SCAN+rVV10 relaxation of a molecule in VASP, with the learned potential PET-MAD choosing the steps (4 atoms): 192 s on 8 vCPUs (AMD EPYC).", "r²SCAN+rVV10 single point of a molecule in VASP, after a rough start in RPBE (4 atoms): 182 s on 8 vCPUs (AMD EPYC).", "r²SCAN+rVV10 search for saddles and their ends in VASP, with the learned potential PET-MAD choosing the steps (64 atoms): 27,696 s on 32 vCPUs (Intel Xeon).", "search for the lowest product with the learned potential PET-MAD and D3(BJ) (64 atoms): 280 s on 16 vCPUs (AMD EPYC).", "first guesses at the step's saddles with the learned potential PET-MAD and D3(BJ) (64 atoms): 112 s on 16 vCPUs (Intel Xeon).", "relaxations with a learned potential, and not DFT (64 atoms): 34 s on one shared H100.", "checks of the proposed structures with the learned potential PET-MAD and D3(BJ) (64 atoms): 19 s on 8 vCPUs (Intel Xeon).", "rev-vdW-DF2 single point in VASP, after a rough start in RPBE, 5 runs (60 to 64 atoms): 839 to 1,489 s each on 32 vCPUs (AMD EPYC).", "RPBE single point in VASP, after a rough start in RPBE, 5 runs (60 to 64 atoms): 731 to 907 s each on 32 vCPUs (AMD EPYC, Intel Xeon).", "HSE06-D3(BJ) single point in VASP, after a rough start in RPBE, 5 runs (60 to 64 atoms): 8,792 to 32,362 s each on 32 vCPUs (AMD EPYC, Intel Xeon).", "rev-vdW-DF2 single point of a molecule in VASP, after a rough start in RPBE (4 atoms): 37 s on 8 vCPUs (AMD EPYC).", "RPBE single point of a molecule in VASP, after a rough start in RPBE (4 atoms): 19 s on 8 vCPUs (AMD EPYC).", "HSE06-D3(BJ) single point of a molecule in VASP, after a rough start in RPBE (4 atoms): 32 s on 8 vCPUs (AMD EPYC).", "r²SCAN+rVV10 force constants by finite differences in VASP, 4 runs (60 to 64 atoms): 3,844 to 11,603 s each on 32 vCPUs (AMD EPYC, Intel Xeon).", "r²SCAN+rVV10 force constants by finite differences in VASP (4 atoms): 621 s on 8 vCPUs (AMD EPYC)."]}